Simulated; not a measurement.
{"formula": "BaVO2(SeO3)F", "space_group": "Pbca", "property": "surface energy and band edges", "of": {"face": "(0 1 0)", "termination": "F, with Ba at 0.21 Å beneath it as cut"}, "method": {"name": "r²SCAN on a slab, with HSE06 for the band edges that are marked so", "program": "dft", "known_error": "In our tests on ten faces, ionisation energies were on average 0.4 eV off in HSE06 and 0.8 in r²SCAN, and up to 1.1 and 1.7 too low (MgO), and seven faces' affinities 0.3 and 0.4 eV off on average, and up to 0.9 and 1.2; the surface energy is untested."}, "notes": ["The cut breaks 14.1 Ba–O (2.80 to 3.10 Å) bonds per nm², for the two new faces together.", "The slab is bare and stoichiometric. A learned potential (PET-OMat) chose its cut and starting positions, from which r²SCAN relaxed it, with its middle held. A reconstruction may have been missed.", "The remaining notes are on the crystal's structure and ground state.", "In our tests on thirteen oxides of pentavalent V, the gap in r²SCAN was from 13% narrower than the measured one to 30% wider, and more often wider."], "values": {"surface_energy_J_per_m2": 0.41, "ionisation_energy_eV": 6.29, "electron_affinity_eV": 2.95, "ionisation_energy_hse06_eV": 7.0, "electron_affinity_hse06_eV": 2.43, "gap_at_face_eV": 3.34, "tensile_surface_stress_averaged_over_directions_N_per_m": -0.2, "outer_atoms_move_out_from_slab_middle_A": {"F": -0.01}}, "structure": {"cell": {"a": 8.394, "b": 13.133, "c": 10.134}, "sites": [["Ba", "8c", 0.1344, 0.187, 0.2324], ["V", "8c", 0.074, 0.5961, 0.9482], ["Se", "8c", 0.1748, 0.5805, 0.544], ["O", "8c", 0.0385, 0.0152, 0.3764], ["O", "8c", 0.129, 0.6026, 0.3878], ["O", "8c", 0.1451, 0.1467, 0.559], ["O", "8c", 0.1484, 0.6694, 0.8339], ["O", "8c", 0.2365, 0.046, 0.042], ["F", "8c", 0.0938, 0.7028, 0.0914]], "relaxed_in": "r²SCAN", "starting_structure": "a measured one from the Crystallography Open Database", "slab": {"atoms": 144, "thickness_A": 26.3, "surface_cell": {"a": 8.39, "b": 10.13, "gamma": 90.0}}}, "ground_state": {"method": "r²SCAN", "program": "dft", "energy_above_hull_meV_per_atom": 0, "magnetic_order": "none"}, "run_times": {"this_property": ["The learned potential PET-OMat, first guess at the structure, which DFT may not use (72 atoms): 10 s on 4 vCPUs (Intel Xeon).", "The learned potential PET-OMat, screening and relaxations of candidate slabs, 6 runs: from 7 s (at most 128 atoms) to 17 min (at most 200 atoms, 8 faces) on 16 vCPUs (AMD EPYC), summing to 30 min.", "r²SCAN relaxation in a fixed cell, 7 runs (cell with vacuum): from 51 s (72 atoms, 4 k-points, 8 steps) to 5.7 min (216 atoms, 4 k-points, 7 steps) on 16 vCPUs (Intel Xeon), summing to 23 min.", "r²SCAN single point, 13 runs: from 21 s (72 atoms, 18 k-points) to 4.2 min (216 atoms, 4 k-points, cell with vacuum) on 16 vCPUs (Intel Xeon), summing to 19 min.", "r²SCAN single point with band energies, 4 runs: from 22 s (72 atoms, 8 k-points, bands at 1 k-point) to 12 min (216 atoms, 4 k-points, bands at 12 k-points, cell with vacuum) on 16 vCPUs (Intel Xeon), summing to 25 min.", "HSE06 single point with band energies (72 atoms, 4 k-points, bands at 2 k-points): 86 s on 32 vCPUs (Intel Xeon).", "HSE06 single point, 3 runs (cell with vacuum): from 3.8 min (72 atoms, 4 k-points) to 6.0 min (144 atoms, 2 k-points) on 16 vCPUs (Intel Xeon), summing to 15 min.", "Together these used 31 vCPU-hours.", "These runs were for 4 cuts of its faces together."]}}